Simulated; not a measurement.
{"formula": "LaNi2GaSn", "space_group": "P4/nmm", "property": "optical response and colour of a metal", "method": {"name": "r²SCAN", "program": "dft", "known_error": "In our tests on 21 metals, its reflectance near 633 nm missed the measured one by 4 percentage points in the median, but by 19 to 28 in copper, TiN and AuAl₂, and in an earlier test by 38 in VN."}, "notes": ["The spectrum is that of independent particles, without local fields or spin–orbit coupling. The free electrons' damping isn't calculated, but taken as 0.1 eV. The transitions between bands are smeared by 0.1 eV, and their lifetimes, which would smooth peaks and dips, are left out.", "A reflectance is a flat surface's at normal incidence, and the colour is that of its mirror reflection in daylight. They and ε are means over polarisations. The film is free-standing and has that mean ε, and the sunlight is AM1.5G. The sphere is far smaller than the wavelength, and a value for a range is a mean over photon energy.", "r²SCAN misplaces the f levels of La, so the transitions from or to them are unreliable.", "The lowest plasmon is taken as the first energy at which ε₁ rises through zero with an ε₂ under 2, or under 5 if that zero is sharp. The strongest peak of energy loss can lie far higher. Over 8 eV ε₁ often grazes zero, so the plasmon can be many eV wide, and another zero could have counted. Its energy hasn't been tested against measurement."], "values": {"unscreened_plasma_energy_of_free_electrons_eV": 4.22, "least_unscreened_plasma_energy_over_polarisations_eV": 3.68, "polarisation_of_plasmon_and_onset": "across c", "lowest_plasmon_eV": 13.6, "interband_onset_eV": null, "reflectance_percent": {"450 nm": 43, "550 nm": 43, "633 nm": 54, "650 nm": 55}, "permittivity_at_633_nm": {"ε1": -4.2, "ε2": 13}, "interband_ε2": {"0.5 eV": 67, "0.75 eV": 31, "1 eV": 22, "1.25 eV": 17, "1.5 eV": 18, "2 eV": 12, "3 eV": 9.9, "5 eV": 8.3}, "plasmonic_quality_−ε1/ε2_at_633_nm": 0.33, "colour_CIELAB": {"L*": 73, "a*": 7, "b*": 3, "C*": 7}, "sunlight_absorbed_by_an_opaque_piece_percent": 42, "daylight_through_a_10_nm_film_percent": 38, "width_of_hyperbolic_range_eV": 0.0, "absorption_of_a_small_sphere_in_water_um2_per_um3": {"400 to 700 nm": 22, "700 to 1350 nm": 7.2}, "mean_interband_ε2_from_800_to_2500_nm": 26}, "structure": {"origin_choice": 2, "cell": {"a": 4.377, "c": 9.883}, "sites": [["La", "2c", 0.25, 0.25, 0.2537], ["Ni", "2a", 0.75, 0.25, 0], ["Ni", "2c", 0.25, 0.25, 0.6101], ["Ga", "2b", 0.75, 0.25, 0.5], ["Sn", "2c", 0.25, 0.25, 0.8686]], "relaxed_in": "r²SCAN", "starting_structure": "a calculated one from the Open Quantum Materials Database"}, "ground_state": {"method": "r²SCAN", "program": "dft", "energy_above_hull_meV_per_atom": 25, "magnetic_order": "none"}, "notes_on_the_results": {"notes": ["The free electrons' plasma energy is 4.22 eV (4.5 across c and 3.7 along c). The plasmon is given for light polarised across c, where the crystal conducts best. That polarisation's ε₁ first rises through zero at 3.21 eV, but with an ε₂ of 7.5 that is too damped to count as a plasmon. The lowest zero that is sharp, or has little loss, is the plasmon at 13.60 eV.", "Up to 8 eV, the mean ε₂ of the transitions between bands has local peaks of 10 at 4.2 eV and 8.6 at 6.2 eV. For light polarised across c, the ε₂ of the transitions between bands is already over 1 at 0.3 eV, the lowest energy that is looked at, so no onset is given. A clear window, in which it stays under 1 just above the plasmon, is looked for only where the plasmon lies under 5 eV.", "At 633 nm, depending on the polarisation, it reflects 55% across c and 52% along c, a contrast of 3 points.", "The absorption of a small sphere of it in water has no strong, clear peak between 0.5 and 5 eV, but rises to 62 μm² per μm³ by 5 eV. The sphere's plasmon needs ε₁ near −3.5 and a small ε₂.", "From 2.22 eV to 3.21 eV, ε₁ is negative for one polarisation and positive for another, and that is the widest of several such stretches. But to count as hyperbolic it has to be larger in size than ε₂ in both, and no such range is 0.05 eV wide. Within that stretch it comes nearest at 2.32 eV, where ε is −1.3 + 12i across c and 2.3 + 7.6i along c."]}, "run_times": {"this_property": ["r²SCAN single point with independent-particle optics (10 atoms, 294 k-points, 147-point k-mesh for the optics, 178 bands, k·p interpolation between the k-points): 2.4 min on 4 vCPUs (Intel Xeon)."]}}